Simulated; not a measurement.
{"formula": "K2Mn(SO4)2·2H2O", "space_group": "P-1", "property": "relaxed structure and ground state", "method": {"name": "r²SCANh", "program": "dft", "in_general": "The crystal is relaxed with density functional theory in a plane-wave PAW code, using r²SCANh, a hybrid of r²SCAN with a tenth of exact exchange, with spin. DFT starts from a learned potential's guess (PET-MAD or PET-OMat) where that lies near the starting structure, and from the starting structure too where the guess goes far. A few collinear magnetic orders are tried wherever a moment survives, and the relaxation keeps the starting symmetry unless such an order lowers it. All this is at 0 K, for perfectly ordered crystals, without zero-point energy, spin–orbit coupling, a Hubbard U or long-range dispersion forces. Here r²SCAN relaxes each crystal first and searches its magnetic orders. r²SCANh then relaxes it again on a coarser k-mesh, and its energy is corrected to the usual mesh by the change that r²SCAN shows between the two. That leaves an error of about 2 meV per atom in an insulator, and up to 20 in a metal. Where both functionals give a crystal no moments and a gap of over 0.15 eV, and r²SCAN shows that the coarser mesh displaces its structure, that is corrected in the same way."}, "structure": {"cell": {"a": 6.532, "b": 7.307, "c": 10.666, "alpha": 72.78, "beta": 74.04, "gamma": 69.78}, "sites": [["K", "2i", 0.2097, 0.249, 0.0994], ["K", "2i", 0.2643, 0.7337, 0.4291], ["Mn", "2i", 0.2467, 0.0314, 0.7497], ["H", "2i", 0.1605, 0.4308, 0.7161], ["H", "2i", 0.2644, 0.6561, 0.8609], ["H", "2i", 0.3697, 0.6767, 0.708], ["H", "2i", 0.3632, 0.3354, 0.7925], ["S", "2i", 0.256, 0.7751, 0.0748], ["S", "2i", 0.2676, 0.2276, 0.4143], ["O", "2i", 0.0739, 0.3683, 0.3607], ["O", "2i", 0.1102, 0.8761, 0.1837], ["O", "2i", 0.1436, 0.6582, 0.0418], ["O", "2i", 0.191, 0.1073, 0.5471], ["O", "2i", 0.236, 0.7273, 0.7719], ["O", "2i", 0.291, 0.3177, 0.7296], ["O", "2i", 0.3084, 0.9319, 0.9555], ["O", "2i", 0.3935, 0.0876, 0.3236], ["O", "2i", 0.4147, 0.3332, 0.4258], ["O", "2i", 0.4643, 0.6462, 0.1187]], "relaxed_in": "r²SCANh", "starting_structure": "a measured one from the Crystallography Open Database", "before_relaxation": {"space_group": "P-1", "cell": {"a": 6.574, "b": 7.332, "c": 10.7, "alpha": 72.89, "beta": 73.91, "gamma": 69.77}, "sites": [["K", "2i", 0.2094, 0.2512, 0.0997], ["K", "2i", 0.265, 0.734, 0.4267], ["Mn", "2i", 0.2475, 0.0274, 0.7495], ["H", "2i", 0.181, 0.409, 0.7205], ["H", "2i", 0.271, 0.668, 0.841], ["H", "2i", 0.335, 0.685, 0.718], ["H", "2i", 0.337, 0.327, 0.7836], ["S", "2i", 0.254, 0.7761, 0.0755], ["S", "2i", 0.2665, 0.2269, 0.4162], ["O", "2i", 0.0743, 0.3671, 0.363], ["O", "2i", 0.1087, 0.8808, 0.1824], ["O", "2i", 0.1417, 0.6583, 0.0441], ["O", "2i", 0.1894, 0.1053, 0.5476], ["O", "2i", 0.238, 0.7229, 0.7717], ["O", "2i", 0.2877, 0.3141, 0.7306], ["O", "2i", 0.3091, 0.9291, 0.9554], ["O", "2i", 0.3931, 0.089, 0.3244], ["O", "2i", 0.412, 0.3316, 0.4296], ["O", "2i", 0.4595, 0.6484, 0.1208]]}}, "values": {"volume_Å3_per_atom": 11.78, "density_g_per_cm3": 2.68, "formation_energy_eV_per_atom": -1.673, "band_gap_eV": 5.36, "least_direct_gap_eV": 5.55, "magnetic_order": "antiferromagnetic", "net_spin_moment_μB_per_formula_unit": 0.0, "largest_atomic_spin_moment_μB": 4.28}, "measured": ["Measured at an unlisted temperature: a = 6.574 Å, b = 7.332 Å, c = 10.700 Å, α = 72.89°, β = 73.91° and γ = 69.77° (Zeitschrift für Kristallographie 217, 242, 2002; COD 8103745). The relaxed volume is 1.3% smaller. In the measured cell, the relaxed fractional coordinates put every atom but H within 0.04 Å of its measured place, and every H within 0.25 Å. A measured place of H is often rough, above all where it was found with X-rays, which hardly see H and put it too near the atom that it is bonded to."], "notes_on_the_results": {"notes": ["Relaxed K₂Mn(SO₄)₂·2H₂O: space group P-1, 38 atoms in the primitive cell, 11.78 Å³ per atom, 2.68 g/cm³", "Neighbours: K1 has 9 O at 2.73 to 2.98 Å. K2 has 8 O at 2.75 to 3.17 Å [1 more O at 3.37 Å]. Mn has 6 O at 2.15 to 2.21 Å [MnO₆ octahedron, angles 85 to 95°]. H1 and H2 have 1 O at 0.97 Å, and face 1 O at 1.87 to 1.90 Å (O–H···O 141 to 163°). H3 and H4 have 1 O at 0.98 Å, and face 1 O at 1.71 to 1.72 Å (O–H···O 162 to 169°). S1 and S2 have 4 O at 1.46 to 1.49 Å. O1, O3 and O9 have 1 S at 1.46 to 1.47 Å and 2 K at 2.75 to 2.98 Å. O2, O7 and O8 have 1 S at 1.49 Å, 1 Mn at 2.16 to 2.21 Å (S–O–Mn 132 to 135°) and 2 K at 2.73 to 2.94 Å. O4 has 1 S at 1.49 Å, 1 Mn at 2.17 Å (S–O–Mn 138°) and 2 K at 2.76 and 3.17 Å. O5 and O6 have 2 H at 0.97 to 0.98 Å (107 to 109° apart), 1 Mn at 2.15 to 2.19 Å and 1 K at 2.83 to 2.89 Å. O10 has 1 S at 1.47 Å and 1 K at 2.81 Å. The shortest K–S distance is 3.37 Å, K–Mn 3.91 Å and K–K 3.96 Å.", "DFT ends in this structure both from the starting structure and from a learned potential's guess. Those two relaxations were in r²SCAN, from whose result r²SCANh went on.", "Formation energy: −1.673 eV per atom, from bcc K (space group Im-3m), antiferromagnetic δ-Mn (space group Im-3m, not its usual form), H₂ molecules, orthorhombic S₈ (space group Fddd) and O₂ molecules.", "Magnetism: antiferromagnetic, with no net moment. Spins are opposed in all of the Mn–Mn pairs at 5.41 Å and in all at 5.50 Å. The spins form alternating (001) layers, 5.0 Å apart. The moments within atomic spheres, whose radii are about 0.4 of each atom's shortest bond and so grow with it, are Mn ±4.28 μB. r²SCAN searched the magnetic orders from 16 collinear starts, and its best with opposed spins was then relaxed in r²SCANh, as were parallel spins. In r²SCANh it lies 2.3 meV per Mn below them. In r²SCAN itself, the best order with opposed spins lies 3.3 meV per Mn below parallel spins.", "r²SCAN had relaxed the crystal to 11.82 Å³ per atom.", "Band gap (r²SCANh): 5.36 eV, indirect, from the zone-boundary point k = (0.5, 0.5, 0) to Γ. The least direct gap is 5.55 eV, at Γ. On this structure r²SCAN's gap is 3.98 eV, and direct, at the zone-boundary point k = (0.5, 0.5, 0). Here k is in the reciprocal axes of the conventional cell."]}, "run_times": {"this_calculation": ["The learned potential PET-OMat, first guess at the structure, which DFT may not use (38 atoms): 15 s on 4 vCPUs (Intel Xeon).", "r²SCAN single point, 30 runs (spin-polarised): from 6 s (38 atoms, 18 k-points, light settings) to 49 s (38 atoms, 90 k-points) on 16 vCPUs, summing to 8.3 min.", "r²SCAN relaxation, 2 runs (38 atoms, 18 k-points, spin-polarised, 7 steps): 20 to 22 s each on 16 vCPUs (AMD EPYC).", "r²SCANh single point, 2 runs (38 atoms, 12 k-points, spin-polarised): 53 to 65 s each on 16 vCPUs (AMD EPYC).", "PBEsol+U single point, 2 runs (38 atoms, 8 k-points, spin-polarised): 30 to 38 s each on 4 vCPUs (Intel Xeon).", "r²SCANh single point, 2 runs (38 atoms, 12 k-points, spin-polarised): 4.0 to 4.7 min each on 16 vCPUs (AMD EPYC).", "r²SCANh relaxation, 2 runs (38 atoms, 12 k-points, spin-polarised, 6 steps): 2.0 to 2.2 min each on 16 vCPUs (AMD EPYC).", "r²SCAN single point with band energies, 2 runs (38 atoms, 90 k-points, spin-polarised): 59 s (bands at 47 k-points) and 2.3 min (bands at 115 k-points) on 16 vCPUs (AMD EPYC).", "r²SCANh single point with band energies (38 atoms, 18 k-points, bands at 2 k-points, spin-polarised): 1.8 min on 16 vCPUs (AMD EPYC).", "Together these used 7.8 vCPU-hours."]}}